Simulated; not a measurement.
{"formula": "SmRh2", "space_group": "Fd-3m", "property": "relaxed structure and ground state", "method": {"name": "r²SCAN", "program": "our DFT code", "in_general": "The crystal is relaxed with density functional theory in our DFT code, a plane-wave PAW code, using r²SCAN, a meta-GGA functional, with spin. DFT starts from a learned potential's guess (PET-MAD or PET-OMat) where that lies near the starting structure, and from the starting structure too where the guess goes far. A few collinear magnetic orders are tried wherever a moment survives, and the relaxation keeps the starting symmetry unless such an order lowers it. All this is at 0 K, for perfectly ordered crystals, without zero-point energy, spin–orbit coupling, a Hubbard U or long-range dispersion forces.", "caveats": ["Holding 4f in the core leaves false steps in formation energy. Beyond La's own error against measurement, our sesquioxides in plain r²SCAN are bound too weakly by 0.4 eV for each Pr, 0.25 for Nd and 0.1 for Sm, and too strongly by up to 0.1 for Tb to Er and 0.2 for Tm.", "The steps are smaller in alloys. The energy above competing phases mostly cancels these steps. A frozen 4f shell overstates the lanthanides' contraction. In our r²SCAN tests against measured cells, insulators' volumes were typically 2% too large with Pr or Nd and 1 to 2% too small with Dy to Tm, against 0.5% too large with Y, La or Lu.", "Our PAW files hold the 4f electrons of Sm in the core, as those of a trivalent ion, so its 4f moments and levels are left out unless a method treats that shell by name."]}, "notes": ["Sm is calculated as trivalent, with its 4f electrons held in the core, so their moment and levels are left out. Its PAW file is pslibrary's, regenerated by Quantum ESPRESSO 7.5's atomic code with an added f projector that was set by agreement with VASP.", "Holding 4f in the core leaves false steps in formation energy. Beyond La's own error against measurement, our sesquioxides in plain r²SCAN are bound too weakly by 0.4 eV for each Pr, 0.25 for Nd and 0.1 for Sm, and too strongly by up to 0.1 for Tb to Er and 0.2 for Tm. Gd's and Lu's, with 4f in the valence, are 0.15 and 0.2 too weak on that scale. The steps are smaller in alloys. The energy above competing phases mostly cancels these steps. A frozen 4f shell overstates the lanthanides' contraction. In our r²SCAN tests against measured cells, insulators' volumes were typically 2% too large with Pr or Nd and 1 to 2% too small with Dy to Tm, against 0.5% too large with Y, La or Lu."], "values": {"volume_Å3_per_atom": 17.96, "density_g_per_cm3": 10.98, "band_gap_eV": 0.0, "magnetic_order_without_4f_moments": "none"}, "structure": {"origin_choice": 2, "cell": {"a": 7.554}, "sites": [["Sm", "8a", 0.125, 0.125, 0.125], ["Rh", "16d", 0.5, 0.5, 0.5]], "relaxed_in": "r²SCAN", "starting_structure": "a measured one from the Crystallography Open Database", "before_relaxation": {"space_group": "Fd-3m", "origin_choice": 2, "cell": {"a": 7.54}, "sites": [["Sm", "8a", 0.125, 0.125, 0.125], ["Rh", "16d", 0.5, 0.5, 0.5]]}}, "measured": ["Measured at an unlisted temperature: a = 7.540 Å (Zeitschrift für Metallkunde 64, 197, 1973; COD 1538084). The relaxed volume is 0.6% larger."], "notes_on_the_results": {"notes": ["Relaxed SmRh₂: space group Fd-3m, 6 atoms in the primitive cell, 17.96 Å³ per atom, 10.98 g/cm³", "Neighbours: Sm has 12 Rh at 3.13 Å and 4 Sm at 3.27 Å. Rh has 6 Rh at 2.67 Å and 6 Sm at 3.13 Å [icosahedron].", "Formation energy: −0.754 eV per atom, from rhombohedral Sm (space group R-3m) and fcc Rh (space group Fm-3m).", "Magnetism: no moments. No lower state came from starting with parallel spins. Sm's 4f moment is left out, since its 4f electrons are held in the core.", "Band gap (r²SCAN): none, so it is a metal. The density of states at the Fermi level, averaged over about 0.1 eV, is 0.43 per eV per atom."]}, "run_times": {"this_calculation": ["The learned potential PET-OMat, first guess at the structure, which DFT may not use (6 atoms): 7 s on 4 vCPUs (AMD EPYC).", "Our DFT code, r²SCAN single point, 5 runs (6 atoms): from 4 s (7×7×7 k-mesh, light settings) to 7 s (7×7×7 k-mesh, spin-polarised, light settings) on 4 vCPUs (AMD EPYC), summing to 27 s.", "Our DFT code, r²SCAN relaxation (6 atoms, 7×7×7 k-mesh, 5 steps): 8 s on 4 vCPUs (AMD EPYC).", "Our DFT code, r²SCAN single point with band energies (6 atoms, 432 k-points, bands at 72 k-points): 10 s on 4 vCPUs (AMD EPYC).", "Together these used 3.5 vCPU-minutes."]}}